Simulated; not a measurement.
{"step": "CH2NH2* → CHNH2* + H*", "face": "CoSi₂(110)", "about": "Part of a network of reactions for the thermal atomic layer deposition of CoSi2 on itself. The slab was cut from the crystal at rev-vdW-DF2's lattice (a = 5.349 Å), and is 7.6 Å thick, with its lowest 60% of atoms held and Co and Si outermost. In rev-vdW-DF2 its surface energy is 16% above that of the lowest face that was tried, (111), at chemical potentials midway between those of the film's equilibria with its two neighbouring solids. In rev-vdW-DF2's tests of this slab with Cl, CO and an adatom, a finer k-mesh than the energies' moved an energy of adsorption by up to 0.03 eV (1.8%), a wider cell (where the site was the same) by 0.02 eV (1.3%), and more held layers by 0.03 eV (1.8%), where the percentages are of those energies' mean size.", "method": "Plane-wave PAW DFT in our DFT code. rev-vdW-DF2 made the structures and vibrations, from starts that learned potentials proposed, and r²SCAN+rVV10, optB88-vdW and RPBE are single points on those structures. optB88-vdW is close kin to rev-vdW-DF2, so their agreement shows little, and RPBE has no dispersion, so it binds large fragments too weakly. A star marks what is adsorbed. Each fragment is alone in its cell on a clean face, where a film that grows is crowded and rough. Energies are electronic, with no zero-point energy unless they say so. The slab is Co30Si60, with its lowest 54 atoms held, in a cell of 1.21 nm² by 25 Å, with a dipole correction. Its k-mesh is 2×2 shifted for structures and 3×3 shifted for energies, which are extrapolated from a Gaussian smearing of 0.2 eV. Each energy had a search for lower electronic states. rev-vdW-DF2's also tested for a magnet, and the other methods have spin only where it found one. Wavenumbers are with the slab held still, so by the reduced mass the stretch of a bond to one of its atoms is too low, by up to about half where that atom is much the lighter. Reactants and products are each at their lowest found, and apart, from runs that aren't among those timed here. Atoms count as bonded within 1.22 times the sum of their covalent radii plus 0.1 Å, and hollows of different stacking aren't told apart.", "search": "The learned potential PET-MAD began 18 scans and 40 guesses with the bonds half made, and refined the lowest, which it also tried at 24 other places. Another learned potential climbed from 32 copies of the lowest tops. DFT tried 3 of the lowest paths, and a lower one may exist. Moves between sites and conformers are taken to be faster than the step. One calculator jumped between all these structures, which is the likely cause of any warning on its trajectory's energy.", "known_errors": ["Against 15 barriers of small molecules on Ru, Rh, Ir and NiAl, derived from measurements (three are those of functionals that match molecular beams, one of them RPBE), the mean absolute error was 0.41 eV (46% of the mean size) in rev-vdW-DF2, 0.50 (55%) in r²SCAN+rVV10, 0.35 (39%) in optB88-vdW and 0.16 (18%) in RPBE. On average rev-vdW-DF2 put the 7 from the gas 0.56 eV (77%) too low, the 5 splittings on the surface 0.29 eV (31%) too low and the 3 recombinations 0.28 eV (22%) too high. In rev-vdW-DF2, 29 differences between them of over 0.2 eV (0.87 on average) were 58% off, and 86% had the right sign. So rev-vdW-DF2 missed our pass mark (0.2 eV and 25%, with differences under 50% off and 85% right in sign). RPBE met it. Trends between faces are barely tested. No measured case had a halogen, a precursor or a large ligand, or was on Mo or a silicide.", "A random 162 steps were searched again on PET-MAD alone, about three times as hard and from another seed. In rev-vdW-DF2 its top was over 0.1 eV lower (about 14% of a typical barrier) in 24, and that much higher in 11. Only 10 of the lower ones were converged saddles that lead to the products, and those were at most 0.5 eV lower.", "As a test of the program alone, VASP made r²SCAN+rVV10 single points on the same structures for 1099 steps of smaller fragments without spin. Its barriers differed from our DFT code's by a mean 0.004 eV (0.6% of their mean size), and by at most 0.03."], "outcome": "The top is a saddle that was converged on DFT's forces, with a negative curvature along its mode. DFT relaxations from its two sides gave the structures before and after it. Those could stop at 0.05 eV/Å, so either may be a shelf and no true minimum.", "top_above_the_reactants_eV": {"rev-vdW-DF2": 1.09, "r²SCAN+rVV10": 1.04, "optB88-vdW": 1.23, "RPBE": 1.21, "range": "0.19 eV, 17% of their mean size (0.19 eV without RPBE)"}, "reaction_energy_eV": {"rev-vdW-DF2": 0.34, "r²SCAN+rVV10": 0.22, "optB88-vdW": 0.42, "RPBE": 0.37, "range": "0.20 eV, 59% of their mean size (0.20 eV without RPBE)", "signs": "agree"}, "rates": {"about": "By transition-state theory, at kT/h over the highest in free energy of the top and the two sides, with no tunnelling, diffusion or count of equivalent paths. Where two fragments meet, a constant is per site, and is to be multiplied by both coverages. The adsorbate's atoms vibrate harmonically on a rigid slab, with imaginary modes and those under 50 cm⁻¹ raised to that, which understates the entropy of what is loosely bound.", "°C": [200, 300, 400], "forward": {"rev-vdW-DF2_zero_point_change_to_the_top_eV": -0.16, "rev-vdW-DF2_prefactor_over_the_top_at_300_°C_per_s": "5.4e+12", "log10_rate_constant_per_s": {"rev-vdW-DF2": [2.8, 4.6, 5.9], "r²SCAN+rVV10": [3.3, 5.0, 6.2], "optB88-vdW": [1.3, 3.4, 4.8], "RPBE": [1.5, 3.5, 4.9], "range": [2.0, 1.6, 1.4], "range_without_RPBE": [2.0, 1.6, 1.4]}}, "backward": {"rev-vdW-DF2_zero_point_change_to_the_top_eV": -0.03, "rev-vdW-DF2_prefactor_over_the_top_at_300_°C_per_s": "6.9e+12", "log10_rate_constant_per_s": {"rev-vdW-DF2": [5.2, 6.5, 7.5], "r²SCAN+rVV10": [4.4, 5.9, 7.0], "optB88-vdW": [4.5, 6.0, 7.0], "RPBE": [4.2, 5.7, 6.8], "range": [1.0, 0.8, 0.7], "range_without_RPBE": [0.8, 0.6, 0.5]}}}, "in_rev-vdW-DF2": {"apart": {"CH2NH2*": "C to 1 Si; N to 1 Si", "CHNH2*": "C to 1 Co and 1 Si; N to 1 Co", "H*": "H to 1 Co and 1 Si"}, "along_the_path": {"before": {"eV_against_the_top_on_the_structures_mesh": -0.31, "parting_C1–H2_Å": 1.15, "bonded": "C to 1 Co and 1 Si; H to 1 Co; N to 1 Si"}, "top": {"eV_against_the_top_on_the_structures_mesh": 0.0, "parting_C1–H2_Å": 1.63, "bonded": "C to 1 Co and 1 Si; H to 1 Co; N to 1 Si"}, "after": {"eV_against_the_top_on_the_structures_mesh": -0.41, "parting_C1–H2_Å": 2.71, "bonded": "C to 1 Co and 1 Si; H to 1 Co and 1 Si; N to 1 Si"}}, "at_the_top": {"bonds_to_the_slab_Å": {"C1–Si(s)": [1.93], "C1–Co(s)": [2.01], "H2–Co(s)": [1.5], "N4–Si(s)": [2.07]}, "own_bonds_Å": {"C1–H3": 1.1, "C1–N4": 1.49, "N4–H5": 1.03, "N4–H6": 1.04}, "bader_charge_e": -0.88, "bader_charges_e": {"C1": -0.46, "H2": -0.06, "H3": 0.05, "N4": -1.16, "H5": 0.38, "H6": 0.37}, "work_function_eV": {"clean": 5.09, "with_it": 4.4}, "d_band_centre_of_the_bonded_atoms_when_clean_eV": -1.17, "largest_move_of_a_slab_atom_Å": 0.25, "wavenumbers_cm-1": "790i 190 243 334 398 545 575 650 943 976 1061 1119 1253 1522 1936 2993 3009 3342", "structure_Å": "C1 0.00 0.00 1.43; H2 -1.12 -1.17 1.50; H3 -0.36 0.33 2.42; N4 1.23 -0.83 1.54; H5 1.30 -1.30 2.45; H6 2.10 -0.27 1.40; Co(s) -1.06 -0.94 0.01; Si(s) -0.24 1.34 0.06; Si(s) 0.98 -2.18 -0.02"}}, "run_times": ["a search for a fragment's poses with the learned potential PET-MAD (96 atoms): 198 s on 16 vCPUs (AMD EPYC).", "a search for a step's saddles with the learned potential PET-MAD (96 atoms): 849 s on 16 vCPUs (AMD EPYC).", "rev-vdW-DF2 search for a saddle and its ends in our DFT code, with the learned potential PET-MAD choosing the steps (96 atoms): 1,237 s on 16 vCPUs (AMD EPYC).", "rev-vdW-DF2 relaxation of a slab in our DFT code (90 atoms): 25 s on 16 vCPUs (AMD EPYC).", "rev-vdW-DF2 single point on a slab in our DFT code, with a search for lower electronic states, 3 runs (90 to 96 atoms): 59 to 470 s each on 16 vCPUs (AMD EPYC, Intel Xeon).", "r²SCAN+rVV10 single point on a slab in our DFT code, with a search for lower electronic states, 2 runs (90 to 96 atoms): 132 to 172 s each on 16 vCPUs (AMD EPYC).", "optB88-vdW single point on a slab in our DFT code, with a search for lower electronic states, 2 runs (90 to 96 atoms): 109 to 154 s each on 16 vCPUs (Intel Xeon).", "RPBE single point on a slab in our DFT code, with a search for lower electronic states, 2 runs (90 to 96 atoms): 38 to 64 s each on 16 vCPUs (AMD EPYC).", "searches for saddles and their ends with a learned potential, and not DFT (96 atoms): 21 s on one shared H100.", "rev-vdW-DF2 force constants of an adsorbate by finite differences in our DFT code (96 atoms): 976 s on 16 vCPUs (AMD EPYC)."]}